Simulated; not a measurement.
{"series": "Guests making the same hops into vacancies of amorphous W₅₀Si₂₀N₃₀, in which only the guest changes", "guest": "Ge", "host": "amorphous W₅₀Si₂₀N₃₀", "what": "One Ge atom on a site of W, hopping into a vacancy of that site's element beside it. A real glass needn't diffuse by vacancies, which can close up, above all when it's warm.", "method": "Plane-wave PAW DFT in our DFT code, in neutral cells at the host's own lattice, with a Gaussian smearing of 0.1 eV and no vibrational terms. r²SCAN relaxed the atoms to about 0.025 eV/Å, and ran climbing-image elastic bands to 0.06, at the one k-point (¼, ¼, ¼) and without the program's default test that a top has only one unstable direction. Its energies are single points with a search for lower electronic states, on a shifted 2×2×2 mesh, with a smooth cutoff centred on 510 eV, and are extrapolated to no smearing. PBEsol and RPBE have the same structures, scaled to the host's volume in that functional, with no relaxation or search of their own, so a very low barrier can come out negative. They start from r²SCAN's state, or for a foreign guest from V to Ni afresh, with a moment on it.", "search": "The learned potential PET-MAD-S 1.6 tried 24 random vacancies, each with up to three of its nearest like atoms. 24 stayed open at both ends of a hop with a barrier, and each took its easiest such hop. r²SCAN ran 12 of them for the host's own atom, and these are among those that it confirmed. So they aren't a fair sample of all its sites, and probably favour that atom over a guest. A guest starts from that atom's band. The potential also relaxed three bowed paths for it, and r²SCAN ran the lowest that went another way, if that was about as low. Other neighbours' hops, and the vacancy's way back round the guest, weren't tried.", "definitions": "The substitution energy is that of exchanging a host atom for the guest, with both elements as reservoirs. It and the binding count from any lower state to which the host relaxed once its atom was put back (host_settled_by_eV). A vacancy's formation energy is against its own element too. The binding is positive where the guest makes the vacancy cheaper to form. The barrier is the path's top over its start. The activation over the host's own atom is the guest's barrier, less that atom's on the same hop and less the binding. An element's reference is its crystal, relaxed in each functional: diamond-type Ge; body-centred cubic W. A rate is (kT/h) exp(−barrier/kT), with that prefactor assumed, for a guest that is already at the start. It ignores the hop back, and so is no rate of diffusion. Neighbours lie within 0.45 Å of the sum of the two covalent radii. Charges and volumes are Bader's, and are null where the program warned of unstable basins at or beside the guest, and for Be, whose charges proved erratic. Moments are Hirshfeld's, and in a host that is otherwise no magnet a small one on the cell alone may be an artefact. atoms_near lists those within 3.6 Å of the guest, by their x, y and z from it in Å. band is at the one k-point, and gives each image's distance of the guest from its start in Å, and its energy in eV. Of the other bands, an unfinished one was usually stopped as too high, so its top is no saddle, and one to no well ends under 0.05 eV below its top. band's_warnings are the program's own codes. estimated_change_at_a_relaxed_volume_eV comes from the pressures and the bulk modulus, and isn't included in any value.", "lab_check": "This sort of host hasn't been checked. In metallic glasses, changes between guests in the main method's mean activation over the host's own atom missed those in measured activation energies of diffusion by 105% of their size.", "known_errors": "Sites differ, and one guest's barriers in one host scatter by a median 60% of their mean. A missed path leaves a barrier too high. Twice as many bowed paths from another seed moved 48 barriers by a mean of 0.000 eV (0.0% of their mean size). Going from the one k-point to the mesh moved 1309 barriers of voids and vacancies by a mean of 0.05 eV (5% of their mean size), and a 3×3×3 mesh then moved 16 voids' barriers by a mean of 0.02 eV (1% of their mean size). VASP's r²SCAN, on the same structures, differed from 23 barriers by a mean of 0.005 eV (0.5% of their mean size). The test of a top's order left 13 voids' barriers unchanged, 12 of them in metallic glasses. Three more, in trial cells of nitrides, gave no comparison, as the repeat found a lower start. No larger cell was tried.", "note": "These cells have only 0.4 to 0.9 N beside each Si, against 2.2 to 3.2 in our W–Si–N glasses with more N. So fast a quench may leave too few Si–N bonds, and the effect on these values is untested.", "the_host": {"cells": "3 periodic cells with no surface, chosen from four or five for a low energy and no strong Bragg peak, though so small a cell can be partly ordered or demixed. Learned potentials quenched them from the melt (NEP89, under 1 GPa, at about 8 and 30 K/ps; PET-MAD-S 1.6 at about 200 K/ps), with springs to keep hot anions from pairing. The learned PET-MAD-S 1.6 annealed each briefly and kept whichever of 340 or more local disturbances, swaps of unlike atoms among them, lowered it, and r²SCAN relaxed it to about zero stress. Such a glass can still settle further, and a deposited film can be more porous, less pure or crystalline.", "atoms_in_a_cell": {"N": 33, "Si": 22, "W": 55}, "in_r²SCAN_without_spin": {"density_g_cm3": 13.04, "one_cell's_rough_bulk_modulus_GPa": 250, "states_at_the_Fermi_level_per_eV_and_atom": 0.35, "mean_Bader_charges_e": {"N": -1.6, "Si": 0.22, "W": 0.87}}}, "over_the_hops": {"on_W_sites": {"substitution_energy_eV": {"count": 4, "mean": {"r²SCAN": 1.5, "PBEsol": 1.41, "RPBE": 1.36}, "r²SCAN's_range": [1.36, 1.58], "r²SCAN's_standard_error": 0.05, "methods'_agreement_beyond_0.05_eV": {"on_each_member's_sign": {"agree": 4, "disagree": 0}, "on_each_pair's_order": {"agree": 3, "disagree": 1, "too_close_to_tell": 2}}}, "binding_to_the_vacancy_eV": {"count": 1, "mean": {"r²SCAN": 0.39, "PBEsol": 0.27, "RPBE": 0.34}, "methods'_agreement_beyond_0.05_eV": {"on_each_member's_sign": {"agree": 1, "disagree": 0}}}, "barrier_eV": {"count": 1, "mean": {"r²SCAN": 1.55, "PBEsol": 1.18, "RPBE": 1.47}, "methods'_agreement_beyond_0.05_eV": {"on_each_member's_sign": {"agree": 1, "disagree": 0}}}, "activation_over_the_host's_own_atom_eV": {"count": 1, "mean": {"r²SCAN": -1.0, "PBEsol": -1.01, "RPBE": -0.96}, "methods'_agreement_beyond_0.05_eV": {"on_each_member's_sign": {"agree": 1, "disagree": 0}}}}}, "hops": [{"hop": 1, "cell": 1, "between_sites_of": "W", "no_barrier": "The guest hardly rests at its start, as its path rises by under 0.05 eV, on the band or in the single points.", "no_binding": "The guest's places with and without the vacancy are 1.3 Å apart, so the difference between two sites might count as binding.", "substitution_energy_eV": {"r²SCAN": 1.36, "PBEsol": 1.32, "RPBE": 1.16}, "barrier_of_the_host's_own_atom_eV": {"r²SCAN": 0.62, "PBEsol": 0.72, "RPBE": 0.6}, "vacancy's_formation_energy_with_no_guest_eV": {"r²SCAN": 0.87, "PBEsol": 1.11, "RPBE": 0.58}, "in_r²SCAN": {"with_no_vacancy": {"distance_from_the_site_Å": 0.3, "neighbours": {"N": {"count": 2, "shortest_Å": 2.0, "mean_Å": 2.01}, "Si": {"count": 1, "shortest_Å": 2.44, "mean_Å": 2.44}, "W": {"count": 4, "shortest_Å": 2.49, "mean_Å": 2.82}}, "charge_e": 0.59, "volume_Å³": 13.4, "moment_μB": 0.0}, "at_the_start": {"neighbours": {"N": {"count": 1, "shortest_Å": 1.95, "mean_Å": 1.95}, "W": {"count": 4, "shortest_Å": 2.79, "mean_Å": 3.02}}, "charge_e": 0.47, "volume_Å³": 18.5, "moment_μB": 0.0}}}, {"hop": 2, "cell": 2, "between_sites_of": "W", "barrier_eV": {"r²SCAN": 1.55, "PBEsol": 1.18, "RPBE": 1.47}, "end_over_start_eV": {"r²SCAN": 0.94, "PBEsol": 0.78, "RPBE": 1.02}, "substitution_energy_eV": {"r²SCAN": 1.52, "PBEsol": 1.23, "RPBE": 1.35}, "binding_to_the_vacancy_eV": {"r²SCAN": 0.39, "PBEsol": 0.27, "RPBE": 0.34}, "activation_over_the_host's_own_atom_eV": {"r²SCAN": -1.0, "PBEsol": -1.01, "RPBE": -0.96}, "barrier_of_the_host's_own_atom_eV": {"r²SCAN": 2.16, "PBEsol": 1.92, "RPBE": 2.09}, "vacancy's_formation_energy_with_no_guest_eV": {"r²SCAN": 1.07, "PBEsol": 1.34, "RPBE": 0.92}, "log10_of_the_hop's_rate_per_s": {"100 °C": {"r²SCAN": -8.0, "PBEsol": -3.0, "RPBE": -6.9, "spread": 5.0}, "400 °C": {"r²SCAN": 1.6, "PBEsol": 4.3, "RPBE": 2.1, "spread": 2.7}}, "in_r²SCAN": {"with_no_vacancy": {"distance_from_the_site_Å": 0.4, "neighbours": {"N": {"count": 1, "shortest_Å": 1.94, "mean_Å": 1.94}, "Si": {"count": 3, "shortest_Å": 2.61, "mean_Å": 2.64}, "W": {"count": 5, "shortest_Å": 2.53, "mean_Å": 2.84}}, "charge_e": 0.15, "volume_Å³": 14.2, "moment_μB": 0.0}, "at_the_start": {"neighbours": {"N": {"count": 1, "shortest_Å": 1.93, "mean_Å": 1.93}, "Si": {"count": 3, "shortest_Å": 2.65, "mean_Å": 2.67}, "W": {"count": 5, "shortest_Å": 2.56, "mean_Å": 2.85}}, "charge_e": 0.19, "volume_Å³": 14.8, "moment_μB": 0.0}, "at_the_top": {"neighbours": {"N": {"count": 1, "shortest_Å": 2.07, "mean_Å": 2.07}, "Si": {"count": 1, "shortest_Å": 2.57, "mean_Å": 2.57}, "W": {"count": 4, "shortest_Å": 2.79, "mean_Å": 2.91}}, "charge_e": 0.38, "volume_Å³": 16.4, "moment_μB": 0.0}, "moving_most_across_the_top": "the guest", "at_the_end": {"neighbours": {"W": {"count": 5, "shortest_Å": 2.48, "mean_Å": 2.59}}, "charge_e": -0.27, "volume_Å³": 17.5, "moment_μB": 0.0}, "jump_Å": 3.34, "neighbours_left_behind": 9, "other_atoms_that_moved_over_1_Å": ["Si 1.0"], "band": [[0.0, 0.0], [0.2, 0.18], [0.8, 0.8], [1.3, 1.43], [1.7, 1.4], [2.0, 1.59], [2.4, 1.49], [3.0, 1.2], [3.3, 0.95]], "moved_with_spin": false, "rise_in_the_cell's_pressure_from_start_to_top_GPa": -1.05, "estimated_change_at_a_relaxed_volume_eV": {"barrier": -0.04}}}, {"hop": 3, "cell": 2, "between_sites_of": "W", "no_barrier": "The guest hardly rests at its start, as its path rises by under 0.05 eV, on the band or in the single points.", "left_the_site": "With no vacancy beside it, the guest slid 1.3 Å off the site.", "no_binding": "The guest's places with and without the vacancy are 1.1 Å apart, so the difference between two sites might count as binding.", "substitution_energy_eV": {"r²SCAN": 1.58, "PBEsol": 1.58, "RPBE": 1.46}, "barrier_of_the_host's_own_atom_eV": {"r²SCAN": 0.49, "PBEsol": 0.6, "RPBE": 0.44}, "in_r²SCAN": {"with_no_vacancy": {"distance_from_the_site_Å": 1.3, "neighbours": {"N": {"count": 2, "shortest_Å": 1.91, "mean_Å": 1.94}, "W": {"count": 4, "shortest_Å": 2.61, "mean_Å": 2.72}}, "charge_e": 0.81, "volume_Å³": 13.2, "moment_μB": 0.0}, "at_the_start": {"neighbours": {"N": {"count": 3, "shortest_Å": 1.83, "mean_Å": 1.98}, "W": {"count": 3, "shortest_Å": 2.49, "mean_Å": 2.74}}, "charge_e": 1.15, "volume_Å³": 13.5, "moment_μB": 0.0, "atoms_near": "N 1.50 -0.92 -0.50; N -1.00 -1.53 -0.78; N -1.26 1.65 -0.40; W -1.49 1.11 1.66; W 0.69 -2.72 -0.54; W -1.65 -2.04 1.19; N -0.06 0.48 -3.00; Si 0.99 2.35 2.00; W -0.14 3.31 0.02; W -1.24 -1.19 -2.97; N 0.58 -2.30 -2.57"}}}, {"hop": 4, "cell": 3, "between_sites_of": "W", "no_barrier": "From both sites the guest relaxed to within 1 Å of one place, so it makes no hop between them.", "left_the_site": "With no vacancy beside it, the guest slid 1.2 Å off the site.", "no_binding": "The guest's places with and without the vacancy are 1.0 Å apart, so the difference between two sites might count as binding.", "doubts": ["At the start, the guest lies over 1 Å from its place in the hop of the host's own atom."], "substitution_energy_eV": {"r²SCAN": 1.53, "PBEsol": 1.52, "RPBE": 1.46}, "barrier_of_the_host's_own_atom_eV": {"r²SCAN": 1.58, "PBEsol": 1.82, "RPBE": 1.44}, "vacancy's_formation_energy_with_no_guest_eV": {"PBEsol": 1.72, "RPBE": 1.43}, "in_r²SCAN": {"with_no_vacancy": {"distance_from_the_site_Å": 1.2, "neighbours": {"Si": {"count": 2, "shortest_Å": 2.42, "mean_Å": 2.55}, "W": {"count": 4, "shortest_Å": 2.5, "mean_Å": 2.71}}, "charge_e": -0.14, "volume_Å³": 16.7, "moment_μB": 0.0}, "at_the_start": {"neighbours": {"Si": {"count": 2, "shortest_Å": 2.5, "mean_Å": 2.53}, "W": {"count": 4, "shortest_Å": 2.62, "mean_Å": 2.69}}, "charge_e": -0.34, "volume_Å³": 19.0, "moment_μB": 0.0, "atoms_near": "Si -1.95 -1.10 1.12; Si 0.74 0.97 -2.26; W 2.03 -1.65 0.01; W 2.19 1.32 0.69; W -0.07 2.69 0.30; W -2.58 1.06 0.04; N -1.52 2.54 -1.12; W 0.00 -2.81 1.82; N 0.60 -1.25 3.11; Si -3.04 -0.90 -1.40; N 0.86 -3.36 -0.27; W 2.42 -0.75 2.48; W 1.07 -1.25 -3.18; N -0.74 -1.89 -2.96"}}}], "run_times": ["r²SCAN relaxations and elastic bands in our DFT code, for a hop into a vacancy, 4 runs (109 atoms): 31 to 70 s each on one H200.", "searches for lower electronic states, and single points in r²SCAN, PBEsol and RPBE, in our DFT code, 4 runs (109 atoms): 2,200 to 2,543 s each on 16 vCPUs (AMD EPYC).", "a search for paths on the learned potential PET-MAD-S 1.6, 4 runs (109 atoms): 66 to 737 s each on 4 vCPUs (AMD EPYC, Intel Xeon).", "r²SCAN relaxations and elastic bands in our DFT code, for a hop into a vacancy, 4 runs (109 atoms): 17 to 56 s each on one H100.", "searches for lower electronic states, and single points in r²SCAN, PBEsol and RPBE, in our DFT code, 8 runs (109 to 110 atoms): 32 to 99 s each on one H100.", "r²SCAN relaxations in our DFT code, of a guest on the host's site, 4 runs (110 atoms): 148 to 345 s each on 8 vCPUs (AMD EPYC 9755).", "r²SCAN relaxation of an element's crystal in our DFT code, 2 runs (1 to 2 atoms): 7 to 9 s each on 8 vCPUs (AMD EPYC).", "PBEsol relaxation of an element's crystal in our DFT code, 2 runs (1 to 2 atoms): 6 to 7 s each on 8 vCPUs (AMD EPYC).", "RPBE relaxation of an element's crystal in our DFT code, 2 runs (1 to 2 atoms): 7 to 8 s each on 8 vCPUs (AMD EPYC).", "searches for lower electronic states, and single points in r²SCAN, PBEsol and RPBE, in our DFT code, 3 runs (110 atoms): 29 to 40 s each on one H200."]}